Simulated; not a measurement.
{"formula": "SrRu4Sb12", "space_group": "Im-3", "property": "electric field gradients and quadrupole couplings", "method": {"name": "r²SCAN", "program": "dft", "known_error": "In our tests on 74 crystals, 83 quadrupole couplings of various elements lay typically 10% from the measured ones, and within 25% four times in five, though small ones can be far off."}, "notes": ["The gradients are for atoms at rest. Vzz is the tensor's principal value of largest size. A coupling is the size of eQVzz/h, for the isotope's tabulated quadrupole moment Q (Stone, IAEA, INDC(NDS)-0833, 2021).", "Spin–orbit coupling is left out, which can move the gradients at and beside Sb. In our tests it moved some heavy elements' by next to nothing, and Bi's in Bi₂Se₃ by over half."], "caution": "Some of these results are doubtful; see the notes after them.", "structure": {"cell": {"a": 9.355}, "sites": [["Sr", "2a", 0, 0, 0], ["Ru", "8c", 0.25, 0.25, 0.25], ["Sb", "24g", 0, 0.1586, 0.3433]], "relaxed_in": "r²SCAN", "starting_structure": "a calculated one from the Materials Project"}, "values": {"sites": {"Sr": {"Vzz_1e21_V_per_m2": 0.0}, "Ru": {"Vzz_1e21_V_per_m2": 5.48, "asymmetry": 0.0, "isotope": "101Ru", "quadrupole_coupling_size_MHz": 60.9, "highest_NQR_line_MHz": 18.3}, "Sb": {"Vzz_1e21_V_per_m2": -18.2, "asymmetry": 0.51, "Vzz_axis": "along ⟨100⟩", "isotope": "121Sb", "quadrupole_coupling_size_MHz": 239, "highest_NQR_line_MHz": 68.4}}}, "ground_state": {"method": "r²SCAN", "program": "dft", "energy_above_hull_meV_per_atom": 0, "magnetic_order": "none"}, "notes_on_the_results": {"notes": ["By Löwdin's projections, Sb's p orbital along the axis of Vzz holds 1.17 electrons, and the two across it 1.04 each on average. These counts move charge from anions to cations, so they compare only between sites with like neighbours, and to about 0.03 electron. In our tests an imbalance of under 0.2 electron followed the gradient poorly.", "At Ru, a coarser mesh of k-points may change the gradient by up to a quarter, or by 0.04 × 10²¹ V/m² where it is small."]}, "run_times": {"this_property": ["r²SCAN single point with electric field gradients (17 atoms, 8×8×8 k-mesh): 13 s on 16 vCPUs (AMD EPYC).", "r²SCAN single point with electric field gradients (17 atoms, 6×6×6 k-mesh): 21 s on 4 vCPUs (AMD EPYC).", "r²SCAN single point (17 atoms, 6×6×6 k-mesh): 32 s on 4 vCPUs (AMD EPYC).", "Together these used 7.0 vCPU-minutes."]}}